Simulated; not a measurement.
{"formula": "IrTe6I3", "space_group": "R-3c", "property": "spin–orbit splittings at the band edges", "method": {"name": "r²SCAN with spin–orbit coupling", "program": "dft", "known_error": "In our tests on 11 semiconductors with no atom heavier than tellurium, r²SCAN's split-off energies were typically 5% under the measured ones (in Carrier and Wei, arXiv:cond-mat/0403409), while its gaps are usually too narrow, and its spin splittings have had only one test against measurement (Sakano et al., arXiv:1205.3005)."}, "notes": ["The bands, and so the gap, were made self-consistent with spin–orbit coupling, with no atom moved.", "The crystal has an inversion, which with time reversal keeps every level twofold, so no band's spins are split.", "Coordinates of k are in the reciprocal axes of the conventional cell.", "The remaining notes are on the crystal's structure and ground state.", "Without spin–orbit coupling, a narrow gap in r²SCAN+rVV10 of a compound of Sb, Te, Hg or Tl can be too wide as well as too narrow.", "With spin–orbit coupling a gap in r²SCAN+rVV10 is usually too narrow, so it needn't be nearer the real one than the gap without."], "caution": "The crystal's structure or ground state is in some doubt; see the notes after the results.", "structure": {"cell": {"a": 15.447, "c": 10}, "sites": [["Ir", "6a", 0, 0, 0.25], ["Te", "36f", 0.0684, 0.1632, 0.0959], ["I", "18e", 0.7309, 0, 0.25]], "relaxed_in": "r²SCAN+rVV10", "starting_structure": "a calculated one from the Materials Project"}, "values": {"r²SCAN_gap_without_the_coupling_eV": 1.01, "r²SCAN_gap_with_the_coupling_eV": 0.87, "valence_top_at": "near k = (0, 1, 0.19)", "conduction_bottom_at": "zone-boundary point k = (0.5, 0.5, 0)", "valence_spin_splitting_meV": 0, "valence_spin_splitting_coefficient_α_eV_Å": 0, "conduction_spin_splitting_meV": 0, "conduction_spin_splitting_coefficient_α_eV_Å": 0}, "ground_state": {"method": "r²SCAN+rVV10", "program": "dft", "energy_above_hull_meV_per_atom": 0, "magnetic_order": "none"}, "notes_on_the_results": {"notes": ["Without the coupling, neither edge is a threefold level that lies clear of the other bands, so no split-off energy is given.", "The remaining notes are on the crystal's structure and ground state.", "The ground state's band edges weren't searched for again with spin–orbit coupling, so its gap with that may be too wide."]}, "run_times": {"this_property": ["r²SCAN single point, 2 runs (20 atoms): 26 s (4×4×4 k-mesh) and 28 s (3×3×3 k-mesh) on 4 vCPUs (AMD EPYC).", "r²SCAN single point with band energies, 2 runs (20 atoms, 3×3×3 k-mesh): 14 s (bands at 19 k-points) and 19 s (bands at 31 k-points) on 16 vCPUs (AMD EPYC).", "r²SCAN+SOC single point with band energies (20 atoms, 3×3×3 k-mesh, with a search for the band edges over many further k-points): 40 s on 16 vCPUs (AMD EPYC).", "Together these used 23 vCPU-minutes."]}}